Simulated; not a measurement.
{"formula": "Cu3GeO2(PO4)2", "space_group": "P2_1/m", "property": "vacancy", "of": {"defect": "P vacancy", "site": ["P", "2e", 0.5032, 0.25, 0.1323], "charge": 0}, "method": {"name": "r²SCAN supercell, relaxed in a fixed cell", "program": "dft", "known_error": "In 25 pure metals the vacancy's energy was 0.3 eV from the measured one on average and up to 1.1 eV off, and five vacancies other than O's in compounds with a gap were 0.2 to 1.1 eV too low; no alloy or metallic compound was checked, and of magnetic compounds only two oxides, whose O vacancies were 0.3 and 0.9 eV too high."}, "notes": ["It is in an antiferromagnetic supercell of 128 atoms that repeats every 11.7 Å.", "In the compound the chemical potential of P is at most its element's, and wherever it is lower, the vacancy costs less by as much.", "Only the neutral defect was calculated, though in a crystal with a gap a charged one may cost less.", "An element's sites are numbered in the order in which the structure lists them.", "The remaining notes are on the crystal's structure and ground state.", "r²SCAN can choose the wrong magnetic order, or give one to a crystal that really has none."], "caution": "Some of these results are doubtful; see the notes after them.", "values": {"formation_energy_with_its_atom_put_in_its_element_eV": 11.53, "the_same_with_no_atom_moved_eV": 15.05, "element_as": "black P (space group Cmce; measured enthalpies usually start from red P or else from white P, which lies higher)", "change_of_net_moment_muB": 1.0}, "structure": {"cell": {"a": 4.665, "b": 8.295, "c": 9.607, "beta": 104.33}, "sites": [["Cu", "2a", 0, 0, 0], ["Cu", "4f", 0.0562, 0.0656, 0.3326], ["Ge", "2e", 0.313, 0.25, 0.8235], ["P", "2e", 0.5032, 0.25, 0.1323], ["P", "2e", 0.5927, 0.25, 0.5464], ["O", "2e", 0.2967, 0.25, 0.43], ["O", "2e", 0.52, 0.25, 0.6966], ["O", "2e", 0.605, 0.25, 0.9859], ["O", "2e", 0.7947, 0.25, 0.2501], ["O", "4f", 0.1129, 0.0749, 0.8271], ["O", "4f", 0.232, 0.5984, 0.4657], ["O", "4f", 0.325, 0.0978, 0.1387]], "relaxed_in": "r²SCAN", "starting_structure": "a calculated one from the Materials Project"}, "ground_state": {"method": "r²SCAN", "program": "dft", "energy_above_hull_meV_per_atom": 17, "magnetic_order": "antiferromagnetic"}, "notes_on_the_results": {"notes": ["Those differ slightly, which adds to the error of any difference between the runs, and can by itself fail a check.", "Of the sites that DFT relaxed, the cheapest is P1.", "Relaxing moves the nearest atoms: 4 O by between 1.06 Å inwards and 0.45 Å outwards. That counts only the distance from the site, and the whole move is up to 1.66 Å. The distances that shorten by 0.4 Å or more, to under 3.6 Å, are 2 O–O from 2.53 to 1.36 Å, 2 Cu–O from 2.50 to 2.01 Å, 2 Cu–O from 2.76 to 2.16 Å, 1 Cu–P from 3.52 to 3.12 Å, 2 Cu–Ge from 3.84 to 3.31 Å, 2 Cu–O from 3.33 to 2.84 Å and 14 more, which may include new bonds.", "The crystal's gap in r²SCAN is 1.56 eV, and the vacancy leaves 3.0 electrons in it, about 0.4 eV above the valence band, and 3.0 empty states in it, about 1.1 eV above the valence band. Further empty levels lie down to about 0.2 eV under the conduction band.", "A learned potential (PET-OMat) gave DFT its first guesses. It also pushed the atoms around this vacancy to look for other minima, and the lowest that it reached in that way led DFT to the same energy as another starting structure. 18 further starting structures for DFT had a new bond or two between the vacancy's anions, or one anion moved into the empty site. One of the second kind gave the lowest form. Also relaxed: P1 from its first guess, 0.16 eV higher (its largest move is O's 0.76 Å and its shortest new contact is O–O at 1.29 Å); P2 from a starting structure with an anion in the empty site, 0.31 eV higher (its largest move is O's 1.70 Å, its shortest new contact is O–O at 1.33 Å and its highest filled level lies about 0.4 eV above the valence band); P1 from a starting structure with an anion in the empty site, 0.39 eV higher (its largest move is O's 1.54 Å, its shortest new contact is O–O at 1.33 Å and its highest filled level lies about 0.5 eV above the valence band); P2 from a starting structure with bonded anions, 0.42 eV higher; P2 from its first guess, 0.48 eV higher; P1 from a starting structure with bonded anions, 0.51 eV higher; P1 from a starting structure with bonded anions, 0.55 eV higher; P2 from a starting structure with bonded anions, 0.71 eV higher; P1 from a starting structure with bonded anions, 1.00 eV higher; P2 from a starting structure with bonded anions, 1.28 eV higher; P1 from a starting structure with bonded anions, 1.46 eV higher; P1 from a starting structure with an anion in the empty site, 1.61 eV higher; and 4 more.", "The remaining notes are on the crystal's structure and ground state.", "Without a U, the gap in r²SCAN of a compound with moments on an open d shell can be several times too narrow."]}, "run_times": {"this_property": ["The learned potential PET-OMat, relaxations of a supercell with a vacancy (127 atoms, 2 defect positions): 9.5 min on 16 vCPUs (AMD EPYC).", "r²SCAN relaxation in a fixed cell, 23 runs (4 k-points, spin-polarised): from 1.9 min (128 atoms, 6 steps) to 6.8 min (127 atoms, 24 steps) on 16 vCPUs (AMD EPYC), summing to 97 min.", "r²SCAN single point, 14 runs (spin-polarised): from 13 s (64 atoms, 8 k-points) to 3.1 min (127 atoms, 16 k-points) on 16 vCPUs (AMD EPYC), summing to 19 min.", "r²SCAN relaxation in a fixed cell, with its SCF unconverged (127 atoms, 4 k-points, spin-polarised): 13 min on 16 vCPUs (AMD EPYC).", "r²SCAN relaxation in a fixed cell (127 atoms, 4 k-points, spin-polarised, 26 steps): 4.6 h on 32 vCPUs (AMD EPYC).", "Together these used 185 vCPU-hours.", "Its runs, timed or not, include those on the perfect crystal, but not any shared ones behind its element's energy."]}}